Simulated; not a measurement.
{"formula": "Na2Nb4O11", "space_group": "Cc", "property": "band gap", "method": {"name": "HSE06, without phonons or spin–orbit coupling, but for the values that name the coupling", "program": "dft"}, "notes": ["Coordinates of k are in the reciprocal axes of the conventional cell."], "values": {"band_gap_eV": 4.27, "gap_type": "indirect", "valence_top_at": "Γ", "conduction_bottom_at": "zone-boundary point k = (1, 0, 0)", "least_direct_gap_eV": 4.44, "least_direct_gap_at": "zone-boundary point k = (1, 0, 0)", "band_gap_with_spin_orbit_eV": 4.25}, "measured": ["Measured on Na2Nb4O11 (C2/c): band gap 3.6 eV (powder)."], "structure": {"cell": {"a": 11.039, "b": 6.122, "c": 12.738, "beta": 106.21}, "sites": [["Na", "4a", 0, 0.2386, 0], ["Na", "4a", 0.1775, 0.2477, 0.5122], ["Nb", "4a", 0.087, 0.1252, 0.7477], ["Nb", "4a", 0.2694, 0.4224, 0.2587], ["Nb", "4a", 0.3289, 0.2401, 0.0021], ["Nb", "4a", 0.4152, 0.0764, 0.7602], ["O", "4a", 0.0125, 0.1358, 0.5983], ["O", "4a", 0.0915, 0.4841, 0.7568], ["O", "4a", 0.172, 0.1367, 0.9197], ["O", "4a", 0.2076, 0.1332, 0.2567], ["O", "4a", 0.2506, 0.2479, 0.7292], ["O", "4a", 0.2572, 0.4103, 0.1026], ["O", "4a", 0.3234, 0.5132, 0.9156], ["O", "4a", 0.3586, 0.0118, 0.6028], ["O", "4a", 0.4356, 0.2537, 0.2894], ["O", "4a", 0.4302, 0.0897, 0.9171], ["O", "4a", 0.478, 0.3638, 0.7618]], "relaxed_in": "r²SCAN", "starting_structure": "a measured one from the Crystallography Open Database"}, "ground_state": {"method": "r²SCAN", "program": "dft", "energy_above_hull_meV_per_atom": 6, "band_gap_eV": 3.27, "magnetic_order": "none"}, "notes_on_the_results": {"notes": ["The gap with spin–orbit coupling is HSE06's, less the 0.02 eV that the coupling takes from the gap in r²SCAN on this structure."], "on_the_method": {"known_error": "In our tests on 35 oxides of early transition metals to which it gave over 4 eV, HSE06's gap was always wider than the measured one, mostly an edge of absorption, by 1.0 eV on average."}}, "run_times": {"this_property": ["HSE06 single point with band energies (34 atoms, 15 k-points, bands at 7 k-points): 79 s on 16 vCPUs (AMD EPYC).", "r²SCAN+SOC single point with band energies (34 atoms, 24 k-points, with a search for the band edges over many further k-points): 1.9 min on 16 vCPUs (AMD EPYC).", "Together these used 52 vCPU-minutes.", "Of these, the runs added for a study of the band edges with spin–orbit coupling (methods run: r²SCAN+SOC) used 31 vCPU-minutes.", "A calculation may also rest on runs that weren't added for it."]}}